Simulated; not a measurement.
{"molecule": "Ni(CO)3(py)", "what": "How tricarbonyl(pyridine)nickel ionises, takes up an electron and breaks into ions, in the gas", "formula": "C8H5NNiO3", "ligands": {"CO": "carbonyl", "py": "pyridine"}, "about": "Each species is calculated as one molecule in vacuum, in its lowest form found. Molecules are chosen to fill series, and some have never been made.", "series": ["The ions of M(CO)3(py), in the gas", "The ions of Ni(CO)3L (L neutral), in the gas", "Ions by the loss of CO from M(CO)3(py), in the gas", "Ions by the loss of CO from Ni(CO)3L (L neutral), in the gas", "Ions by the loss of py from M(CO)3(py), in the gas", "Ions by the loss of L from Ni(CO)3L (L neutral), in the gas"], "method": {"program": "PySCF 2.15.1, with density fitting. Our own code converges most of its orbitals, by direct minimisation, moves the atoms, and does some of its sums in a faster order.", "structures": "Relaxed in ωB97X-D3(BJ) and def2-TZVP (def2-SVP on C and H past 12 atoms), with core potentials beyond Kr, and with diffuse s and p functions for an anion. Differences of its forces gave the harmonic vibrations. Hirshfeld's charges and spins rest on spherical, spin-restricted Hartree–Fock atoms in their ground configurations, with fractional fillings.", "search": "A neutral's shapes, conformers and spins were searched with the learned potential OrbMol-v2, and then with DFT. Each ion was relaxed in its likely spins, first in def2-SVP, from the neutral's structure, from forms that the potential proposed and, with up to 8 atoms, from stretched and bent ones. It's the lowest form that any start reached, even if its bonds changed. Other isomers weren't searched for, and may lie lower. A second search for Ni(CO)3(py)⁻ started with a neutral ligand pulled off.", "energies": "Differences of single points on those structures, with all electrons and scalar relativity (X2C), in x2c-TZVPPall with diffuse s, p and d functions (on H, x2c-TZVPall with a diffuse s). Each electronic state is the lowest found in ωB97X-D3(BJ), and the other methods start from it. Open shells are unrestricted, and so is a singlet where that was found to lower it. The main method is ωB97M-V, whose VV10 term is added after convergence, and B2GP-PLYP is a double hybrid. Each species has the spin that is lowest in ωB97M-V, unless all three other functionals put another lower. PBE0, and r²SCAN more so, tend to spread a hole or an extra electron too widely, which makes such ions too stable. An anion counts only if it holds its electron, in ωB97M-V and at its own structure, since the energy of one that doesn't depends on the basis.", "shared_terms": "Every method's value includes the same spin–orbit shift, from two-component X2C with Boettger's screening, in a split-valence basis, with 30% exact and 70% non-collinear Slater exchange, whose spin part is scaled where a transition metal's spin would otherwise change. In tests that scaling itself lowered a state by up to 0.14 eV (2% of an ionisation energy), and which states had it isn't recorded. The shift can also miss much of a degenerate level's lowering, which matters most in small radicals of heavy metals. Adiabatic values and thresholds are for 0 K, with the same unscaled zero-point energies. Vertical ones have none. An affinity is positive where the anion lies below the neutral.", "neutrals_whose_search_was_refined_in_PBE0-D3(BJ)_in_dft": ["Ni(CO)3(py)", "Ni(CO)2(py)", "CO", "Ni(CO)3", "pyridine"]}, "checks_against_measurements": ["On 24 measured vertical ionisation energies of transition metals' compounds (d⁰ and d¹⁰ halides and oxides, metallocenes and two carbonyls), ωB97M-V is off by a mean of 0.22 eV (2.3%), which passes the limit of 5% that was set beforehand, as do its trends. It had no case like this one, so this counts as unchecked.", "On 23 measured adiabatic ionisation energies of transition metals' compounds (small oxides, carbonyls, Cp compounds and three monofluorides), ωB97M-V is off by a mean of 0.22 eV (2.9%), which passes the limit of 5% that was set beforehand, as do its trends. It had no case like this one, so this counts as unchecked.", "On 36 measured adiabatic electron affinities of transition metals' compounds (mostly oxides and carbonyls, with only two halides), ωB97M-V is off by a mean of 0.20 eV (9.8%), which passes the limit of 12% that was set beforehand, as do its trends. It had no case like this one, so this counts as unchecked.", "On 14 measured vertical detachment energies (two thirds of them of metal halides' closed-shell anions), ωB97M-V is off by a mean of 0.13 eV (2.7%), but that is too few to judge. It gave no value for 1 more. Its mean signed error is -2.0%, and its largest is 0.22 eV. Its differences between related molecules are 17% off, and 5 of the 5 that are clearly not zero have the right sign. The other methods' mean errors are PBE0-D3(BJ) 11.1% on 14, r²SCAN-D4 15.0% on 14, B2GP-PLYP-D3(BJ) 5.4% on 14, CCSD(T) 1.2% on 14.", "On 16 measured thresholds of dissociative ionisation (of halomethanes, three hydrides and three carbonyls), ωB97M-V is off by a mean of 0.25 eV (2.1%), which passes the limit of 3% that was set beforehand, as do its trends. It had no case like this one, so this counts as unchecked.", "Vertical affinities and the other thresholds have no check of their own."], "check_of_the_search": "120 of these molecules, of up to 25 atoms, were drawn at random and calculated again from other starts, with twice the search. Of 63 main-group ones, 59 kept their ionisation energies and adiabatic affinity within 0.05 eV (about 0.5% of an ionisation energy), and in 1 a value changed by over 0.2 eV or only one search found the ion. Of 57 with a transition metal, 54 kept their ionisation energies and adiabatic affinity within 0.05 eV (about 0.5% of an ionisation energy), and in none a value changed by over 0.2 eV or only one search found the ion.", "check_in_a_second_code": "Psi4 1.11 repeated ωB97M-V's single points for 56 small molecules drawn at random, from its own first guess and with no search for the electronic state. Of 99 adiabatic ionisation energies and affinities, 88 agree within 0.02 eV (about 0.2% of an ionisation energy, or 1% of an affinity), and 9 differ by over 0.1 eV. In 8 of those Psi4's total energies are the higher, as they would be if it stopped in a higher state. The median difference is 0.3 meV. ", "doubts": ["Some of these results are doubtful; see the notes after them."], "ionisation": {"vertical_ionisation_energy": {"eV": {"ωB97M-V": 7.05, "PBE0-D3(BJ)": 7.19, "r²SCAN-D4": 7.7, "B2GP-PLYP-D3(BJ)": 9.19}, "agreement": "They agree on its sign, and span 2.14 eV (30% of ωB97M-V's).", "of_which_eV": {"spin–orbit": -0.02}}, "adiabatic_ionisation_energy": {"eV": {"ωB97M-V": 6.41, "PBE0-D3(BJ)": 6.69, "r²SCAN-D4": 7.43, "B2GP-PLYP-D3(BJ)": 8.82}, "agreement": "They agree on its sign, and span 2.41 eV (38% of ωB97M-V's).", "of_which_eV": {"zero-point": -0.02, "spin–orbit": 0.0}}, "the_ion's_relaxation_from_the_neutral's_structure_in_ωB97M-V_eV": -0.64, "the_orbital_that_is_emptied_in_ωB97M-V": {"percent_on": {"Ni 3d": 75, "C 2p": 11, "O 2p": 5, "C 2s": 5}, "rms_radius_Å": 1.3, "without_that_electron_it_is_a": "doublet"}}, "attachment": {"adiabatic_electron_affinity": {"the_ion_is": "loosely held pieces", "eV": {"ωB97M-V": 0.56, "PBE0-D3(BJ)": 0.82, "r²SCAN-D4": 0.86, "B2GP-PLYP-D3(BJ)": -0.02}, "agreement": "They leave its sign open, as one is within 0.05 eV of zero, and span 0.88 eV (157% of ωB97M-V's).", "of_which_eV": {"zero-point": 0.06, "spin–orbit": 0.0}}, "anion's_vertical_detachment_energy": {"the_ion_is": "loosely held pieces", "eV": {"ωB97M-V": 1.33, "PBE0-D3(BJ)": 1.6, "r²SCAN-D4": 1.78, "B2GP-PLYP-D3(BJ)": 1.26}, "agreement": "They agree on its sign, and span 0.52 eV (39% of ωB97M-V's).", "of_which_eV": {"spin–orbit": 0.0}}, "the_extra_electron's_orbital_in_the_relaxed_anion_in_ωB97M-V": {"percent_on": {"C 2p": 64, "O 2p": 24, "beyond the free atoms' filled and partly filled shells": 11}, "rms_radius_Å": 2.3, "without_that_electron_it_is_a": "singlet"}, "notes": ["At the neutral's structure, Ni(CO)3(py)⁻ isn't bound in these calculations, so no vertical affinity is given.", "Ni(CO)3(py)⁻ has 1 stretched or broken Ni–N bond (6.43 Å). Without the long bond, its pieces are C3NiO3 (Hirshfeld charge -0.91) and C5H5N (Hirshfeld charge -0.09).", "A spectrum is unlikely to show the adiabatic value, since that form is so unlike the neutral, and a barrier may lie between them.", "In the search's def2-SVP, the lowest form with the neutral's bonds is a doublet 0.1 eV higher, which may not be a minimum.", "With its dipole of 5.9 D in ωB97M-V, the neutral may hold an electron very weakly at its own structure, farther out than these bases reach."]}, "breaking": {"a_threshold_is": "The least energy that an electron has to bring, for two parts at rest in their lowest forms. An ion can appear later than that, since no barrier or rate of breaking is calculated, and attachment happens only at the molecule's resonances, which aren't calculated either. A negative threshold means that the step gives out energy. To break a bond into neutrals or an ion pair, an electron usually has to excite the molecule first, which can take several eV more than the energy given. Only the breaks that are listed were calculated, and another, such as one within a ligand or the loss of H2 or HX, may need less.", "breaks": [{"parts": [{"species": "Ni(CO)2(py)", "name": "dicarbonyl(pyridine)nickel", "spins": {"Ni(CO)2(py)": "singlet", "Ni(CO)2(py)⁺": "doublet", "Ni(CO)2(py)⁻": "doublet"}, "in_ωB97M-V_eV": {"adiabatic ionisation energy": 6.06, "adiabatic electron affinity": 0.52}}, {"species": "CO", "name": "carbon monoxide", "spins": {"CO": "singlet", "CO⁺": "doublet"}, "in_ωB97M-V_eV": {"adiabatic ionisation energy": 14.21}, "notes": ["No form of CO⁻ was found that holds its electron and lies less than 1 eV above CO, in ωB97X-D3(BJ) and without zero-point energy."]}], "thresholds": [{"bond dissociation energy at 0 K": "Ni(CO)3(py) → Ni(CO)2(py) + CO", "eV": {"ωB97M-V": 0.92, "PBE0-D3(BJ)": 1.1, "r²SCAN-D4": 1.35, "B2GP-PLYP-D3(BJ)": 1.54}, "agreement": "They agree on its sign, and span 0.62 eV (67% of ωB97M-V's).", "of_which_eV": {"zero-point": -0.08, "spin–orbit": 0.0}}, {"dissociative ionisation": "e⁻ + Ni(CO)3(py) → Ni(CO)2(py)⁺ + CO + 2 e⁻", "eV": {"ωB97M-V": 6.98, "PBE0-D3(BJ)": 7.36, "r²SCAN-D4": 8.33, "B2GP-PLYP-D3(BJ)": 9.54}, "agreement": "They agree on its sign, and span 2.56 eV (37% of ωB97M-V's).", "of_which_eV": {"zero-point": -0.09, "spin–orbit": 0.0}, "dissociation_energy_of_Ni(CO)3(py)⁺_into_these_in_ωB97M-V_eV": 0.57}, {"dissociative ionisation": "e⁻ + Ni(CO)3(py) → Ni(CO)2(py) + CO⁺ + 2 e⁻", "eV": {"ωB97M-V": 15.14, "PBE0-D3(BJ)": 15.08, "r²SCAN-D4": 15.19, "B2GP-PLYP-D3(BJ)": 15.57}, "agreement": "They agree on its sign, and span 0.49 eV (3% of ωB97M-V's).", "of_which_eV": {"zero-point": -0.07, "spin–orbit": 0.0}, "dissociation_energy_of_Ni(CO)3(py)⁺_into_these_in_ωB97M-V_eV": 8.73}, {"dissociative attachment": "e⁻ + Ni(CO)3(py) → Ni(CO)2(py)⁻ + CO", "eV": {"ωB97M-V": 0.4, "PBE0-D3(BJ)": 0.35, "r²SCAN-D4": 0.36, "B2GP-PLYP-D3(BJ)": 0.96}, "agreement": "They agree on its sign, and span 0.61 eV (152% of ωB97M-V's).", "of_which_eV": {"zero-point": -0.19, "spin–orbit": 0.0}, "dissociation_energy_of_Ni(CO)3(py)⁻_into_these_in_ωB97M-V_eV": 0.96}, {"ion pair": "e⁻ + Ni(CO)3(py) → Ni(CO)2(py)⁻ + CO⁺ + e⁻", "eV": {"ωB97M-V": 14.62, "PBE0-D3(BJ)": 14.33, "r²SCAN-D4": 14.2, "B2GP-PLYP-D3(BJ)": 14.98}, "agreement": "They agree on its sign, and span 0.78 eV (5% of ωB97M-V's).", "of_which_eV": {"zero-point": -0.19, "spin–orbit": 0.0}}]}, {"parts": [{"species": "Ni(CO)3", "name": "tricarbonylnickel", "spins": {"Ni(CO)3": "singlet", "Ni(CO)3⁺": "doublet", "Ni(CO)3⁻": "doublet"}, "in_ωB97M-V_eV": {"adiabatic ionisation energy": 7.57, "adiabatic electron affinity": 0.89}}, {"species": "pyridine", "name": "pyridine", "spins": {"pyridine": "singlet", "pyridine⁺": "doublet"}, "in_ωB97M-V_eV": {"adiabatic ionisation energy": 9.12}, "notes": ["No form of pyridine⁻ was found that holds its electron and lies less than 1 eV above pyridine, in ωB97X-D3(BJ) and without zero-point energy."]}], "thresholds": [{"bond dissociation energy at 0 K": "Ni(CO)3(py) → Ni(CO)3 + pyridine", "eV": {"ωB97M-V": 0.65, "PBE0-D3(BJ)": 0.72, "r²SCAN-D4": 0.96, "B2GP-PLYP-D3(BJ)": 1.27}, "agreement": "They agree on its sign, and span 0.62 eV (95% of ωB97M-V's).", "of_which_eV": {"zero-point": -0.06, "spin–orbit": 0.0}}, {"dissociative ionisation": "e⁻ + Ni(CO)3(py) → Ni(CO)3⁺ + pyridine + 2 e⁻", "eV": {"ωB97M-V": 8.22, "PBE0-D3(BJ)": 8.57, "r²SCAN-D4": 9.61, "B2GP-PLYP-D3(BJ)": 10.83}, "agreement": "They agree on its sign, and span 2.61 eV (32% of ωB97M-V's).", "of_which_eV": {"zero-point": -0.08, "spin–orbit": 0.0}, "dissociation_energy_of_Ni(CO)3(py)⁺_into_these_in_ωB97M-V_eV": 1.81}, {"dissociative ionisation": "e⁻ + Ni(CO)3(py) → Ni(CO)3 + pyridine⁺ + 2 e⁻", "eV": {"ωB97M-V": 9.77, "PBE0-D3(BJ)": 9.67, "r²SCAN-D4": 9.77, "B2GP-PLYP-D3(BJ)": 10.4}, "agreement": "They agree on its sign, and span 0.73 eV (7% of ωB97M-V's).", "of_which_eV": {"zero-point": -0.11, "spin–orbit": 0.0}, "dissociation_energy_of_Ni(CO)3(py)⁺_into_these_in_ωB97M-V_eV": 3.36}, {"dissociative attachment": "e⁻ + Ni(CO)3(py) → Ni(CO)3⁻ + pyridine", "eV": {"ωB97M-V": -0.24, "PBE0-D3(BJ)": -0.48, "r²SCAN-D4": -0.52, "B2GP-PLYP-D3(BJ)": 0.38}, "agreement": "They disagree on its sign, and span 0.90 eV (375% of ωB97M-V's).", "of_which_eV": {"zero-point": -0.07, "spin–orbit": 0.0}, "dissociation_energy_of_Ni(CO)3(py)⁻_into_these_in_ωB97M-V_eV": 0.32}, {"ion pair": "e⁻ + Ni(CO)3(py) → Ni(CO)3⁻ + pyridine⁺ + e⁻", "eV": {"ωB97M-V": 8.88, "PBE0-D3(BJ)": 8.46, "r²SCAN-D4": 8.3, "B2GP-PLYP-D3(BJ)": 9.51}, "agreement": "They agree on its sign, and span 1.21 eV (14% of ωB97M-V's).", "of_which_eV": {"zero-point": -0.12, "spin–orbit": 0.0}}]}], "notes": ["In ωB97M-V the lowest dissociative ionisation here is e⁻ + Ni(CO)3(py) → Ni(CO)2(py)⁺ + CO + 2 e⁻, at 6.98 eV. It's the lowest in the other methods too.", "In ωB97M-V the lowest dissociative attachment here is e⁻ + Ni(CO)3(py) → Ni(CO)3⁻ + pyridine, at -0.24 eV. It's the lowest in the other methods too."]}, "structures": [{"species": "Ni(CO)3(py)", "spin": "singlet", "in_ωB97X-D3(BJ)": {"parts": [{"part": "Ni", "count": 1, "Hirshfeld_charge_e": -0.08}, {"part": "CO", "count": 3, "distances_Å": {"Ni–C": 1.812}, "Hirshfeld_charge_e": -0.04}, {"part": "py", "count": 1, "distances_Å": {"Ni–N": 2.089}, "Hirshfeld_charge_e": 0.21}], "angles_degrees": {"C–Ni–C": [112, 113], "C–Ni–N": [106, 108]}, "zero_point_energy_eV": 3.138, "atoms_Å": "Ni 0.000 0.000 0.000; C 0.675 -0.970 -1.373; O 1.116 -1.536 -2.262; C -1.323 1.101 -0.547; O -2.121 1.826 -0.927; C 1.282 0.888 0.922; O 2.099 1.475 1.464; C -0.027 -2.344 1.846; C -0.488 -3.295 2.752; C -1.821 -3.244 3.158; C -2.636 -2.241 2.636; C -2.087 -1.333 1.735; N -0.808 -1.379 1.345; H 1.010 -2.346 1.501; H 0.194 -4.061 3.129; H -2.217 -3.974 3.868; H -3.687 -2.157 2.920; H -2.693 -0.533 1.304"}}, {"species": "Ni(CO)3(py)⁺", "spin": "doublet", "⟨S²⟩_in_ωB97M-V": 0.76, "starts_relaxed": {"by the learned potential": 24, "by DFT": 2}, "in_ωB97X-D3(BJ)": {"parts": [{"part": "Ni", "count": 1, "Hirshfeld_charge_e": 0.13, "Hirshfeld_spin": 0.92}, {"part": "CO", "count": 2, "distances_Å": {"Ni–C": 1.962}, "Hirshfeld_charge_e": 0.16, "Hirshfeld_spin": 0.01}, {"part": "CO", "count": 1, "distances_Å": {"Ni–C": 1.968}, "Hirshfeld_charge_e": 0.18, "Hirshfeld_spin": 0.03}, {"part": "py", "count": 1, "distances_Å": {"Ni–N": 2.021}, "Hirshfeld_charge_e": 0.35, "Hirshfeld_spin": 0.04}], "angles_degrees": {"C–Ni–C": [100, 101, 116], "C–Ni–N": [102, 137]}, "zero_point_energy_eV": 3.115, "atoms_Å": "Ni 0.000 0.000 0.000; C 1.059 -1.078 -1.252; O 1.588 -1.675 -2.044; C -1.554 0.932 -0.752; O -2.422 1.419 -1.275; C 1.218 1.517 0.293; O 1.914 2.371 0.516; C -0.195 -2.550 1.447; C -0.682 -3.494 2.341; C -1.921 -3.272 2.943; C -2.622 -2.109 2.625; C -2.061 -1.216 1.721; N -0.868 -1.427 1.138; H 0.771 -2.695 0.958; H -0.096 -4.390 2.556; H -2.335 -3.997 3.649; H -3.595 -1.890 3.069; H -2.585 -0.297 1.452"}}, {"species": "Ni(CO)3(py)⁻", "spin": "doublet", "⟨S²⟩_in_ωB97M-V": 0.78, "starts_relaxed": {"by the learned potential": 24, "by DFT": 6}, "in_ωB97X-D3(BJ)": {"parts": [{"part": "Ni", "count": 1, "Hirshfeld_charge_e": -0.19, "Hirshfeld_spin": 0.09}, {"part": "CO", "count": 3, "distances_Å": {"Ni–C": 1.773}, "Hirshfeld_charge_e": -0.24, "Hirshfeld_spin": 0.28}, {"part": "py", "count": 1, "distances_Å": {"Ni–N": 6.433}, "Hirshfeld_charge_e": -0.09, "Hirshfeld_spin": 0.06}], "angles_degrees": {"C–Ni–C": [120], "C–Ni–N": [72, 98]}, "zero_point_energy_eV": 3.074, "atoms_Å": "Ni 0.000 0.000 0.000; C 0.284 -1.548 -0.817; O 0.451 -2.573 -1.340; C -1.079 1.205 -0.719; O -1.828 1.976 -1.170; C 0.736 0.299 1.585; O 1.202 0.485 2.634; C -5.520 -0.239 1.199; C -4.173 -0.114 0.852; C -3.259 -1.026 1.382; C -3.744 -2.018 2.235; C -5.110 -2.052 2.519; N -5.992 -1.184 2.017; H -6.261 0.462 0.796; H -3.837 0.678 0.178; H -2.194 -0.947 1.122; H -3.069 -2.757 2.677; H -5.518 -2.819 3.189"}}], "notes_on_the_results": {"doubts": ["ωB97M-V lies 0.38 eV outside the other functionals' range for e⁻ + Ni(CO)3(py) → Ni(CO)2(py)⁺ + CO + 2 e⁻ (and over 0.3 eV for 1 more threshold), so the main value is unsure. In smaller compounds of transition metals where it did so, CCSD(T) usually lay towards the others.", "The double hybrid lies 1.49 eV outside the other functionals' range for the vertical ionisation energy (and over 0.6 eV for the adiabatic ionisation energy and 5 thresholds). Either side may be wrong, as where one determinant describes a species badly.", "In B2GP-PLYP-D3(BJ) the first search's form of Ni(CO)3(py)⁻ is lower than the one given, by up to 0.40 eV.", "In the reference determinant of B2GP-PLYP-D3(BJ), Ni(CO)3(py)⁻ is a mixture of spins (⟨S²⟩ is 0.99, against 0.75 for a pure doublet), which makes B2GP-PLYP-D3(BJ) less sure.", "In the reference determinant of B2GP-PLYP-D3(BJ), Ni(CO)3⁻ is a mixture of spins (⟨S²⟩ is 0.99, against 0.75 for a pure doublet), which makes B2GP-PLYP-D3(BJ) less sure."]}, "run_times": ["ωB97X-D3(BJ) relaxations of a neutral species, with its vibrations, and its single points in four functionals and with spin–orbit coupling, and its ions at that structure, its Hartree–Fock orbitals and its dipole in small fields, in PySCF (18 atoms): 1,514 s on 16 vCPUs (AMD EPYC).", "search over the ions' shapes, conformers and spins, with the learned potential OrbMol-v2, 4 runs (7 to 18 atoms): 24 to 73 s each on 4 vCPUs (AMD EPYC).", "ωB97X-D3(BJ) relaxations of a cation, with its vibrations, and its single points in four functionals and with spin–orbit coupling, in PySCF (18 atoms): 1,759 s on 16 vCPUs (Intel Xeon).", "ωB97X-D3(BJ) relaxations of an anion, with its vibrations, and its single points in four functionals and with spin–orbit coupling, in PySCF (18 atoms): 1,474 s on 16 vCPUs (AMD EPYC).", "ωB97X-D3(BJ) relaxations of an anion, with its vibrations, and its single points in four functionals and with spin–orbit coupling, in PySCF (18 atoms): 2,078 s on 32 vCPUs (AMD EPYC).", "ωB97X-D3(BJ) relaxations of a neutral species, with its vibrations, and its single points in four functionals and with spin–orbit coupling, and its ions at that structure, its Hartree–Fock orbitals and its dipole in small fields, in PySCF, 2 runs (7 to 16 atoms): 522 to 1,564 s each on 8 vCPUs (AMD EPYC).", "ωB97X-D3(BJ) relaxations of a cation, with its vibrations, and its single points in four functionals and with spin–orbit coupling, in PySCF, 2 runs (7 to 16 atoms): 1,022 to 1,629 s each on 8 vCPUs (AMD EPYC).", "ωB97X-D3(BJ) relaxations of an anion, with its vibrations, and its single points in four functionals and with spin–orbit coupling, in PySCF, 2 runs (7 to 16 atoms): 696 to 2,232 s each on 8 vCPUs (AMD EPYC, Intel Xeon).", "ωB97X-D3(BJ) relaxations of a neutral species, with its vibrations, and its single points in four functionals and with spin–orbit coupling, and its ions at that structure, its Hartree–Fock orbitals and its dipole in small fields, in PySCF, 2 runs (2 to 11 atoms): 21 to 590 s each on 4 vCPUs (AMD EPYC).", "ωB97X-D3(BJ) relaxations of a cation, with its vibrations, and its single points in four functionals and with spin–orbit coupling, in PySCF, 2 runs (2 to 11 atoms): 26 to 1,861 s each on 4 vCPUs (AMD EPYC, Intel Xeon).", "ωB97X-D3(BJ) relaxations of an anion, in PySCF, 2 runs (2 to 11 atoms): 14 to 216 s each on 4 vCPUs (AMD EPYC)."]}